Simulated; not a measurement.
{"formula": "LaAu3F12", "space_group": "R-3c", "property": "refractive index and optical absorption", "method": {"name": "r²SCAN by independent particles, moved to HSE06's gap, without excitons, local fields, phonons or spin–orbit coupling", "program": "dft", "known_error": "In our tests on 54 crystals with direct gaps over 1.2 eV, it missed the refractive index measured below the gap by 3% on average, while Abbe numbers were about a quarter too high, and absorption near the edge was often only half the measured."}, "notes": ["If p, d or f levels of Au form a band edge, spin–orbit coupling mixes them, which can brighten a weak or forbidden transition, though not one that parity forbids. r²SCAN misplaces the f levels of La, so the transitions from or to them are unreliable.", "If this gap lies between the filled and the empty d levels of Au, excitations within that shell can absorb light far below it.", "The onsets share the error of HSE06's gap. In our one test on a compound with trivalent Cu, Ag or Au, the mixed-valent AgO, HSE06's gap was a few tenths of an eV narrower than the measured one, though it often overstates other metals' gaps between d levels.", "The remaining notes are on the crystal's structure and ground state.", "In our tests on compounds of Rh, Ir, Pd, Pt or Au with oxygen or a halogen, the gap in r²SCAN was typically 30 to 50% narrower than HSE06's, which may itself be too wide.", "With spin–orbit coupling a gap in r²SCAN is usually too narrow, so it needn't be nearer the real one than the gap without."], "caution": "Some of these results are doubtful; see the notes after them.", "values": {"refractive_index_at_long_wavelengths": 1.63, "electronic_permittivity": 2.67, "refractive_index_at_589_nm": 1.66, "refractive_index_at_589_nm_by_polarisation": {"across c": 1.71, "along c": 1.55}, "birefringence_at_long_wavelengths": 0.147, "birefringence_at_589_nm": 0.159, "abbe_number": 41, "onset_of_direct_absorption_at_1_per_μm_eV": 4.64, "onset_above_band_gap_eV": 0.12, "onset_of_direct_absorption_at_10_per_μm_eV": 6.17, "direct_absorption_at_589_nm_per_μm": 0, "efficiency_of_an_ideal_solar_cell_0.5_μm_thick_by_direct_absorption_percent": 0.0}, "structure": {"cell": {"a": 10.636, "c": 16.287}, "sites": [["La", "6a", 0, 0, 0.25], ["Au", "18e", 0.4118, 0, 0.25], ["F", "18e", 0.2283, 0, 0.25], ["F", "18e", 0.5909, 0, 0.25], ["F", "36f", 0.0146, 0.1629, 0.8614]], "relaxed_in": "r²SCAN", "starting_structure": "a calculated one from the Open Quantum Materials Database"}, "ground_state": {"method": "r²SCAN", "program": "dft", "energy_above_hull_meV_per_atom": 0, "magnetic_order": "none"}, "notes_on_the_results": {"notes": ["Every transition is moved up by 1.70 eV, which makes the least direct gap 4.52 eV, as in HSE06. That is also its band gap.", "The transition across r²SCAN's least direct gap, at Γ, is forbidden or nearly so: its Kane energy 2|p|²/m is under 0.01 eV. The first transition at that point whose mean Kane energy is 1 eV or more lies 2.33 eV higher.", "The polarisations' onsets lie close together: their spread, from where one reaches 1 per μm to where all do, is 0.05 eV.", "Up to 12 eV, the mean ε₂, smoothed by 0.1 eV, has peaks of 0.34 at 4.9 eV, 0.49 at 6.2 eV, 2.0 at 6.9 eV and 7.3 at 8.1 eV.", "Spin–orbit coupling, which is left out, narrows the least direct gap by 0.13 eV, and may move the onsets by as much.", "In hindsight, the test on AgO probably shows no error of HSE06's.", "The remaining notes are on the crystal's structure and ground state.", "The crystal's relaxation moved far from the starting structure.", "The ground state's band edges weren't searched for again with spin–orbit coupling, so its gap with that may be too wide."]}, "run_times": {"this_property": ["HSE06 single point with band energies (32 atoms, 3×3×3 k-mesh, bands at 5 k-points): 51 s on 16 vCPUs (AMD EPYC).", "r²SCAN single point with independent-particle optics (32 atoms, 50 k-points, 284 bands, k·p interpolation between the k-points): 91 s on 4 vCPUs (AMD EPYC).", "r²SCAN single point with independent-particle optics (32 atoms, 50 k-points, 1 k-point for the optics, 78 empty bands): 31 s on 4 vCPUs (AMD EPYC).", "Together these used 22 vCPU-minutes."]}}